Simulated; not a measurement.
{"material": "amorphous Sc₀.₉Si₀.₁O₁.₅₅ on SiGe₃", "family": "amorphous insulators on silicon, germanium and other cubic channels", "design": {"channel": "SiGe3", "host": "Sc", "guest": "Si", "share": 0.1, "nitrogen": 0}, "what": "one periodic stack of amorphous Sc₀.₉Si₀.₁O₁.₅₅ and SiGe₃(001), with two interfaces", "formula": "Sc46Ge64O95Si29", "method": "A stack is periodic, with two abrupt interfaces on SiGe₃(001), and has no native oxide, interlayer, hydrogen or fixed charge. The insulator has just enough extra anions to take the electrons of the faces' cut bonds. The channel is an unstrained, ordered cell of eight atoms, and not a random alloy. The insulator was melted and quenched between the faces by the learned potential PET-MAD, with every mass set to 25 u, under restraints that keep the channel whole, its back bonds free of anions, the anions apart and the film unpolarised. Then r²SCAN relaxed it for up to about eight steps at one k-point, with the channel's inner planes held, and lined up the two sides by the potentials at their atoms. The insulator's edges are medians over 6 cells of the glass alone, which PET-MAD quenched and r²SCAN relaxed. They are from PBE0 with 1/ε∞ of exact exchange, in one snapshot of PET-MAD's zero-point and 300 K vibrations. The channel's edges are HSE06's at r²SCAN's lattice, with the valence edge raised as spin–orbit coupling raises r²SCAN's. The code is our DFT code, but for the channel's lattice and spin–orbit shift and the glass's ε∞, which are VASP's.", "check_against_measurements": {"summary": "This method failed its check, against internal photoemission from one group on 12 channels and photoemission from seven groups on silicon. Between channels, a change in the insulator's conduction edge over the channel's valence edge was 0.68 eV off (root mean square), where 0.5 was allowed and predicting no change gives 0.70. A change of insulator was 0.69 eV off for electrons, against 0.64, and 0.87 for holes, against 0.92. Without silica, both were about twice as far off as predicting no change. Against internal photoemission, the conduction edges of insulators other than silica lay 0.5 eV too low on silicon, on average, and 0.5 eV too high on germanium. Barriers for holes were 0.7 eV too high on average, and Al₂O₃'s and HfO₂'s on silicon 0.9 to 2.3 eV too high. Nine of the alloy channels weren't compared, SiGe among them. The channel's gap, which the barrier for electrons subtracts, is unchecked, as are the density, the permittivity and the bonds.", "properties": {}}, "caveats": ["The potential feels no long-range field, and it sets where the ions near the interface end up, and so the interface's dipole. Melting eight pairs again in r²SCAN moved their mean barriers by up to 0.7 eV, and the standard errors leave that out.", "A stack has a gap if r²SCAN gives it over 0.3 eV at its one k-point. The others are averaged in, and the mean is unsound if they are the majority.", "By our own rule, a cell is partly crystallised if its cations' strongest Bragg peak is over half a perfect crystal's. Glassy ones have 0.15 to 0.4 of it, and some lie between.", "The hybrid's gaps of these glasses can miss those of real films by about 2 eV either way. Silica's is 9.9 eV against a measured 8.9 (Afanas'ev and Stesmans, 2000)."], "this_stack": {"electron_barrier_ev": 2.719, "hole_barrier_ev": 2.629, "r2scan_gap_at_one_k_point_ev": 0.472}, "mean_of_all_stacks": {"electron_barrier_ev": 2.644, "hole_barrier_ev": 2.704, "percent_with_a_gap": 80.0}, "partly_crystallised": false, "strongest_bragg_peak_of_the_cations": 0.203, "mean_atom_of_the_channel_faces": {"bonds_to_insulator_anions": 2.0, "bonds_to_insulator_cations": 0.062, "bonds_along_the_face": 0.125, "share_with_under_four_bonds": 0.0}, "largest_force_left_ev_angstrom": 0.433, "quench_ps": 13.8, "structure_from_learned_potential": {"lattice_angstrom": [[11.229, 0.0, 0.0], [0.0, 11.229, 0.0], [0.0, 0.0, 30.948]], "sites_fractional": [["Ge", 0.0358, 0.0067, 0.4638], ["Ge", 0.319, 0.3044, 0.4513], ["Ge", 0.0005, 0.48, 0.4496], ["Ge", 0.2525, 0.7496, 0.4606], ["Ge", 0.5191, 0.0056, 0.4499], ["Ge", 0.7322, 0.2361, 0.4506], ["Ge", 0.4928, 0.4697, 0.4525], ["Ge", 0.7158, 0.7198, 0.4545], ["Ge", 0.367, 0.1209, 0.4099], ["Ge", 0.371, 0.6187, 0.4115], ["Ge", 0.884, 0.1138, 0.4145], ["Ge", 0.876, 0.6247, 0.4101], ["Si", 0.1451, 0.3707, 0.4082], ["Si", 0.1314, 0.8729, 0.4109], ["Si", 0.628, 0.3709, 0.4037], ["Si", 0.629, 0.868, 0.4056], ["Si", 0.2464, 0.9961, 0.3643], ["Si", 0.2505, 0.5014, 0.3631], ["Si", 0.7551, 0.9976, 0.3651], ["Si", 0.751, 0.5013, 0.3636], ["Ge", 0.0038, 0.2478, 0.3667], ["Ge", 0.0007, 0.7549, 0.3654], ["Ge", 0.4975, 0.2448, 0.3629], ["Ge", 0.4967, 0.7459, 0.3643], ["Ge", 0.1264, 0.1236, 0.3175], ["Ge", 0.3736, 0.3764, 0.3175], ["Ge", 0.1264, 0.6236, 0.3175], ["Ge", 0.3736, 0.8764, 0.3175], ["Ge", 0.6264, 0.1236, 0.3175], ["Ge", 0.8736, 0.3764, 0.3175], ["Ge", 0.6264, 0.6236, 0.3175], ["Ge", 0.8736, 0.8764, 0.3175], ["Ge", 0.0014, 0.9986, 0.2711], ["Ge", 0.2486, 0.2514, 0.2711], ["Ge", 0.0014, 0.4986, 0.2711], ["Ge", 0.2486, 0.7514, 0.2711], ["Ge", 0.5014, 0.9986, 0.2711], ["Ge", 0.7486, 0.2514, 0.2711], ["Ge", 0.5014, 0.4986, 0.2711], ["Ge", 0.7486, 0.7514, 0.2711], ["Ge", 0.3736, 0.1236, 0.2258], ["Ge", 0.3736, 0.6236, 0.2258], ["Ge", 0.8736, 0.1236, 0.2258], ["Ge", 0.8736, 0.6236, 0.2258], ["Si", 0.1264, 0.3764, 0.2258], ["Si", 0.1264, 0.8764, 0.2258], ["Si", 0.6264, 0.3764, 0.2258], ["Si", 0.6264, 0.8764, 0.2258], ["Si", 0.2486, 0.9986, 0.1814], ["Si", 0.2486, 0.4986, 0.1814], ["Si", 0.7486, 0.9986, 0.1814], ["Si", 0.7486, 0.4986, 0.1814], ["Ge", 0.0014, 0.2514, 0.1814], ["Ge", 0.0014, 0.7514, 0.1814], ["Ge", 0.5014, 0.2514, 0.1814], ["Ge", 0.5014, 0.7514, 0.1814], ["Ge", 0.1264, 0.1236, 0.1361], ["Ge", 0.3736, 0.3764, 0.1361], ["Ge", 0.1264, 0.6236, 0.1361], ["Ge", 0.3736, 0.8764, 0.1361], ["Ge", 0.6264, 0.1236, 0.1361], ["Ge", 0.8736, 0.3764, 0.1361], ["Ge", 0.6264, 0.6236, 0.1361], ["Ge", 0.8736, 0.8764, 0.1361], ["Ge", 0.0075, 0.0001, 0.0892], ["Ge", 0.2428, 0.2592, 0.0878], ["Ge", 0.0029, 0.4991, 0.0867], ["Ge", 0.2483, 0.7552, 0.0873], ["Ge", 0.5013, 0.9982, 0.0887], ["Ge", 0.7494, 0.2518, 0.0884], ["Ge", 0.5019, 0.499, 0.0898], ["Ge", 0.7518, 0.7449, 0.089], ["Ge", 0.3685, 0.1244, 0.0462], ["Ge", 0.3738, 0.6229, 0.0443], ["Ge", 0.8832, 0.13, 0.045], ["Ge", 0.8706, 0.614, 0.0402], ["Si", 0.1328, 0.394, 0.0368], ["Si", 0.1341, 0.8873, 0.0403], ["Si", 0.6271, 0.3783, 0.0437], ["Si", 0.6327, 0.8761, 0.0456], ["Si", 0.2367, 0.0393, 0.9945], ["Si", 0.2867, 0.4957, 0.991], ["Si", 0.7813, 0.9792, 0.0067], ["Si", 0.7227, 0.5096, 0.9939], ["Ge", 0.0111, 0.252, 0.9944], ["Ge", 0.9848, 0.7692, 0.0024], ["Ge", 0.4782, 0.2672, 0.0035], ["Ge", 0.522, 0.7306, 0.0017], ["O", 0.9882, 0.1414, 0.8646], ["Sc", 0.126, 0.8096, 0.8022], ["Sc", 0.9418, 0.9571, 0.8619], ["O", 0.5108, 0.2197, 0.9504], ["Sc", 0.6579, 0.8949, 0.5449], ["Sc", 0.8776, 0.2934, 0.8718], ["Sc", 0.4536, 0.2202, 0.6644], ["O", 0.6357, 0.28, 0.5938], ["O", 0.3286, 0.3301, 0.6972], ["O", 0.8549, 0.1999, 0.6422], ["O", 0.7415, 0.448, 0.9466], ["O", 0.9024, 0.4844, 0.8666], ["Sc", 0.172, 0.247, 0.7131], ["O", 0.0884, 0.4131, 0.7092], ["O", 0.5026, 0.4515, 0.5104], ["O", 0.4848, 0.7291, 0.5487], ["Sc", 0.8727, 0.3879, 0.5222], ["O", 0.7529, 0.4717, 0.638], ["Sc", 0.3153, 0.9827, 0.7247], ["O", 0.3969, 0.0273, 0.841], ["O", 0.0101, 0.7733, 0.8541], ["Sc", 0.3916, 0.8572, 0.8309], ["Sc", 0.8025, 0.779, 0.6535], ["Sc", 0.4911, 0.35, 0.5694], ["O", 0.2574, 0.1308, 0.7641], ["O", 0.3847, 0.352, 0.7895], ["Sc", 0.713, 0.3035, 0.6601], ["Sc", 0.5018, 0.4299, 0.8344], ["Sc", 0.9433, 0.6082, 0.8241], ["Si", 0.6092, 0.0406, 0.7643], ["O", 0.0609, 0.9829, 0.8058], ["O", 0.2369, 0.56, 0.5987], ["O", 0.6001, 0.1399, 0.8038], ["O", 0.777, 0.9559, 0.8962], ["O", 0.5999, 0.4356, 0.7768], ["O", 0.016, 0.5009, 0.5068], ["Sc", 0.3386, 0.6901, 0.7192], ["O", 0.5644, 0.0151, 0.9076], ["O", 0.759, 0.5046, 0.551], ["O", 0.8295, 0.9315, 0.8108], ["O", 0.052, 0.7522, 0.58], ["O", 0.9913, 0.2642, 0.9378], ["Sc", 0.1262, 0.1629, 0.8134], ["Sc", 0.4431, 0.4454, 0.7328], ["O", 0.2939, 0.0373, 0.9464], ["O", 0.6074, 0.1356, 0.4501], ["O", 0.7224, 0.7508, 0.5108], ["O", 0.7425, 0.719, 0.8869], ["O", 0.919, 0.9595, 0.7135], ["Sc", 0.603, 0.3256, 0.9094], ["O", 0.611, 0.6012, 0.4647], ["O", 0.5345, 0.9611, 0.5043], ["O", 0.5599, 0.3876, 0.6846], ["Sc", 0.3917, 0.9002, 0.5439], ["Sc", 0.4114, 0.1705, 0.8006], ["Sc", 0.5898, 0.7783, 0.7203], ["O", 0.1824, 0.6523, 0.6831], ["Si", 0.8248, 0.532, 0.5977], ["O", 0.2816, 0.7731, 0.8732], ["O", 0.274, 0.5379, 0.7482], ["O", 0.7872, 0.0063, 0.5461], ["O", 0.5488, 0.5106, 0.8951], ["O", 0.2998, 0.2669, 0.508], ["Sc", 0.7122, 0.8042, 0.8239], ["Sc", 0.2394, 0.4873, 0.6601], ["Sc", 0.1223, 0.7871, 0.9058], ["O", 0.4857, 0.7593, 0.9462], ["Sc", 0.7739, 0.0432, 0.6713], ["O", 0.3262, 0.8269, 0.6093], ["O", 0.9581, 0.4692, 0.5935], ["O", 0.2316, 0.1728, 0.8697], ["O", 0.3829, 0.2597, 0.6084], ["Sc", 0.2289, 0.1049, 0.614], ["O", 0.9983, 0.9278, 0.5093], ["O", 0.157, 0.9097, 0.6975], ["O", 0.1382, 0.213, 0.568], ["O", 0.7343, 0.087, 0.7423], ["O", 0.714, 0.0543, 0.9695], ["O", 0.5009, 0.6298, 0.7389], ["O", 0.5404, 0.7877, 0.8551], ["Sc", 0.7358, 0.5437, 0.8865], ["O", 0.1095, 0.3428, 0.8026], ["O", 0.3298, 0.8667, 0.484], ["O", 0.354, 0.0598, 0.6644], ["O", 0.6961, 0.3772, 0.8529], ["O", 0.4776, 0.0721, 0.7439], ["O", 0.5432, 0.7263, 0.6419], ["O", 0.3724, 0.3802, 0.9874], ["Sc", 0.1111, 0.1266, 0.9136], ["O", 0.8647, 0.2523, 0.807], ["Sc", 0.0872, 0.5855, 0.7355], ["O", 0.0243, 0.1784, 0.7476], ["O", 0.0308, 0.7702, 0.7496], ["O", 0.9817, 0.7754, 0.668], ["Sc", 0.4015, 0.6587, 0.6017], ["O", 0.6635, 0.8977, 0.68], ["O", 0.764, 0.6478, 0.8031], ["O", 0.3945, 0.5614, 0.6688], ["O", 0.2898, 0.056, 0.5497], ["O", 0.1243, 0.1315, 0.9858], ["O", 0.8077, 0.6736, 0.6037], ["O", 0.7285, 0.2688, 0.5066], ["Sc", 0.9592, 0.3447, 0.7581], ["Si", 0.6994, 0.0636, 0.9169], ["Sc", 0.9607, 0.9165, 0.5719], ["O", 0.4225, 0.8463, 0.7043], ["O", 0.6227, 0.1468, 0.6663], ["Sc", 0.3978, 0.6284, 0.8998], ["O", 0.9088, 0.2468, 0.5577], ["O", 0.1964, 0.6635, 0.5028], ["O", 0.6375, 0.6251, 0.9877], ["O", 0.0702, 0.9522, 0.91], ["Sc", 0.1086, 0.602, 0.553], ["O", 0.1336, 0.1218, 0.4839], ["O", 0.8847, 0.3724, 0.4572], ["O", 0.6071, 0.8953, 0.7749], ["Sc", 0.601, 0.5992, 0.5331], ["O", 0.1014, 0.972, 0.6085], ["O", 0.8705, 0.8785, 0.9872], ["O", 0.1305, 0.2164, 0.6523], ["O", 0.4758, 0.2673, 0.8662], ["Si", 0.0232, 0.86, 0.7077], ["O", 0.8349, 0.9314, 0.6234], ["O", 0.0497, 0.7122, 0.9559], ["Sc", 0.5888, 0.555, 0.6552], ["Sc", 0.9991, 0.2761, 0.6109], ["Sc", 0.2371, 0.4688, 0.8067], ["Sc", 0.4876, 0.9047, 0.6438], ["Sc", 0.7442, 0.5363, 0.7498], ["O", 0.2925, 0.8313, 0.7761], ["O", 0.3587, 0.5365, 0.8467], ["Sc", 0.7518, 0.1723, 0.5622], ["O", 0.1171, 0.6132, 0.8032], ["O", 0.9267, 0.5277, 0.7635], ["O", 0.7865, 0.3558, 0.7316], ["Si", 0.2111, 0.1615, 0.5265], ["O", 0.7373, 0.1965, 0.9026], ["O", 0.2857, 0.5657, 0.9455], ["O", 0.5249, 0.5186, 0.5927], ["Sc", 0.7027, 0.2837, 0.7865], ["Sc", 0.404, 0.1182, 0.8986], ["Sc", 0.618, 0.8312, 0.9099], ["O", 0.7202, 0.6547, 0.7013], ["Sc", 0.1491, 0.808, 0.6307], ["Sc", 0.9054, 0.0501, 0.7691], ["O", 0.5343, 0.9539, 0.5864]]}, "structure_after_r2scan": {"lattice_angstrom": [[11.229, 0.0, 0.0], [0.0, 11.229, 0.0], [0.0, 0.0, 30.948]], "sites_fractional": [["Ge", 0.0321, 0.0119, 0.4624], ["Ge", 0.3176, 0.3097, 0.4534], ["Ge", 0.9923, 0.4762, 0.4497], ["Ge", 0.2516, 0.7597, 0.4589], ["Ge", 0.5216, 0.0081, 0.4535], ["Ge", 0.7324, 0.2445, 0.4458], ["Ge", 0.4939, 0.4821, 0.4509], ["Ge", 0.7135, 0.7249, 0.4578], ["Ge", 0.3692, 0.125, 0.4125], ["Ge", 0.3683, 0.6235, 0.41], ["Ge", 0.8848, 0.1168, 0.4116], ["Ge", 0.874, 0.6288, 0.412], ["Si", 0.143, 0.371, 0.4093], ["Si", 0.129, 0.8785, 0.409], ["Si", 0.6224, 0.3779, 0.401], ["Si", 0.6254, 0.8691, 0.4076], ["Si", 0.2504, 0.0005, 0.365], ["Si", 0.2486, 0.5007, 0.3634], ["Si", 0.753, 0.9965, 0.3658], ["Si", 0.7525, 0.5046, 0.3638], ["Ge", 0.0057, 0.2504, 0.3661], ["Ge", 0.0004, 0.7546, 0.3654], ["Ge", 0.4961, 0.2442, 0.3631], ["Ge", 0.4976, 0.7473, 0.3644], ["Ge", 0.1264, 0.1236, 0.3175], ["Ge", 0.3736, 0.3764, 0.3175], ["Ge", 0.1264, 0.6236, 0.3175], ["Ge", 0.3736, 0.8764, 0.3175], ["Ge", 0.6264, 0.1236, 0.3175], ["Ge", 0.8736, 0.3764, 0.3175], ["Ge", 0.6264, 0.6236, 0.3175], ["Ge", 0.8736, 0.8764, 0.3175], ["Ge", 0.0014, 0.9986, 0.2711], ["Ge", 0.2486, 0.2514, 0.2711], ["Ge", 0.0014, 0.4986, 0.2711], ["Ge", 0.2486, 0.7514, 0.2711], ["Ge", 0.5014, 0.9986, 0.2711], ["Ge", 0.7486, 0.2514, 0.2711], ["Ge", 0.5014, 0.4986, 0.2711], ["Ge", 0.7486, 0.7514, 0.2711], ["Ge", 0.3736, 0.1236, 0.2258], ["Ge", 0.3736, 0.6236, 0.2258], ["Ge", 0.8736, 0.1236, 0.2258], ["Ge", 0.8736, 0.6236, 0.2258], ["Si", 0.1264, 0.3764, 0.2258], ["Si", 0.1264, 0.8764, 0.2258], ["Si", 0.6264, 0.3764, 0.2258], ["Si", 0.6264, 0.8764, 0.2258], ["Si", 0.2486, 0.9986, 0.1814], ["Si", 0.2486, 0.4986, 0.1814], ["Si", 0.7486, 0.9986, 0.1814], ["Si", 0.7486, 0.4986, 0.1814], ["Ge", 0.0014, 0.2514, 0.1814], ["Ge", 0.0014, 0.7514, 0.1814], ["Ge", 0.5014, 0.2514, 0.1814], ["Ge", 0.5014, 0.7514, 0.1814], ["Ge", 0.1264, 0.1236, 0.1361], ["Ge", 0.3736, 0.3764, 0.1361], ["Ge", 0.1264, 0.6236, 0.1361], ["Ge", 0.3736, 0.8764, 0.1361], ["Ge", 0.6264, 0.1236, 0.1361], ["Ge", 0.8736, 0.3764, 0.1361], ["Ge", 0.6264, 0.6236, 0.1361], ["Ge", 0.8736, 0.8764, 0.1361], ["Ge", 0.0051, 0.0017, 0.0896], ["Ge", 0.2414, 0.2585, 0.0885], ["Ge", 0.9991, 0.5014, 0.0874], ["Ge", 0.2454, 0.757, 0.0882], ["Ge", 0.4989, 0.999, 0.0894], ["Ge", 0.7469, 0.2532, 0.0896], ["Ge", 0.5001, 0.5004, 0.0901], ["Ge", 0.7482, 0.7458, 0.0888], ["Ge", 0.3641, 0.1217, 0.046], ["Ge", 0.3688, 0.6235, 0.0453], ["Ge", 0.8762, 0.1289, 0.0461], ["Ge", 0.8656, 0.6145, 0.0396], ["Si", 0.1263, 0.3903, 0.0388], ["Si", 0.1284, 0.8855, 0.0402], ["Si", 0.6229, 0.3769, 0.0437], ["Si", 0.6256, 0.8759, 0.0452], ["Si", 0.2275, 0.0385, 0.9953], ["Si", 0.2777, 0.4916, 0.9949], ["Si", 0.7736, 0.981, 0.0069], ["Si", 0.7147, 0.5102, 0.9942], ["Ge", 0.0044, 0.2501, 0.9971], ["Ge", 0.9764, 0.772, 0.0025], ["Ge", 0.4722, 0.267, 0.0047], ["Ge", 0.5145, 0.73, 0.0018], ["O", 0.9705, 0.1498, 0.8669], ["Sc", 0.0961, 0.8231, 0.7982], ["Sc", 0.9205, 0.9676, 0.861], ["O", 0.4991, 0.223, 0.9507], ["Sc", 0.6569, 0.8933, 0.5538], ["Sc", 0.8621, 0.3001, 0.8723], ["Sc", 0.4397, 0.2202, 0.659], ["O", 0.5732, 0.2552, 0.5822], ["O", 0.3118, 0.3136, 0.6972], ["O", 0.8403, 0.1982, 0.6521], ["O", 0.7294, 0.4519, 0.946], ["O", 0.881, 0.4933, 0.8628], ["Sc", 0.1477, 0.2495, 0.7147], ["O", 0.069, 0.4123, 0.7162], ["O", 0.4863, 0.4649, 0.5081], ["O", 0.4725, 0.7323, 0.5492], ["Sc", 0.8575, 0.3829, 0.5227], ["O", 0.721, 0.4481, 0.6392], ["Sc", 0.2887, 0.9807, 0.7289], ["O", 0.3839, 0.0351, 0.8438], ["O", 0.9877, 0.7829, 0.8511], ["Sc", 0.3646, 0.8658, 0.836], ["Sc", 0.7791, 0.7721, 0.6525], ["Sc", 0.451, 0.3569, 0.5622], ["O", 0.2328, 0.1365, 0.766], ["O", 0.3543, 0.3557, 0.7909], ["Sc", 0.7034, 0.2995, 0.6765], ["Sc", 0.4714, 0.4346, 0.8363], ["Sc", 0.9204, 0.6186, 0.8198], ["Si", 0.5845, 0.0457, 0.7619], ["O", 0.0293, 0.9955, 0.8045], ["O", 0.2205, 0.5458, 0.5891], ["O", 0.5778, 0.144, 0.8018], ["O", 0.7594, 0.9596, 0.8969], ["O", 0.5718, 0.4391, 0.7799], ["O", 0.0024, 0.4975, 0.5074], ["Sc", 0.3291, 0.6688, 0.7001], ["O", 0.5492, 0.0192, 0.9109], ["O", 0.739, 0.4911, 0.5515], ["O", 0.8023, 0.9474, 0.8105], ["O", 0.0292, 0.7535, 0.5778], ["O", 0.9803, 0.2671, 0.9411], ["Sc", 0.1019, 0.1705, 0.8152], ["Sc", 0.4167, 0.4357, 0.7331], ["O", 0.2821, 0.0388, 0.9469], ["O", 0.6288, 0.1218, 0.4447], ["O", 0.7156, 0.754, 0.5144], ["O", 0.7224, 0.724, 0.8842], ["O", 0.8892, 0.9684, 0.7107], ["Sc", 0.5876, 0.332, 0.9103], ["O", 0.6117, 0.6036, 0.4658], ["O", 0.5326, 0.9786, 0.5094], ["O", 0.5372, 0.3757, 0.686], ["Sc", 0.3864, 0.9051, 0.5439], ["Sc", 0.3863, 0.1728, 0.8015], ["Sc", 0.5649, 0.7773, 0.7184], ["O", 0.1609, 0.6765, 0.6791], ["Si", 0.7938, 0.5132, 0.6003], ["O", 0.2667, 0.7734, 0.8794], ["O", 0.2613, 0.5488, 0.7452], ["O", 0.7735, 0.0122, 0.5398], ["O", 0.5289, 0.515, 0.895], ["O", 0.2947, 0.2705, 0.5116], ["Sc", 0.6886, 0.8163, 0.8221], ["Sc", 0.2396, 0.4163, 0.6402], ["Sc", 0.0993, 0.7916, 0.904], ["O", 0.4744, 0.7558, 0.9464], ["Sc", 0.7443, 0.0377, 0.6671], ["O", 0.2997, 0.8254, 0.6064], ["O", 0.9283, 0.4553, 0.5978], ["O", 0.2143, 0.1755, 0.8696], ["O", 0.3412, 0.299, 0.6104], ["Sc", 0.1953, 0.1017, 0.6144], ["O", 0.9914, 0.9296, 0.5066], ["O", 0.1286, 0.9311, 0.697], ["O", 0.1127, 0.2126, 0.566], ["O", 0.7062, 0.0911, 0.7376], ["O", 0.7089, 0.0618, 0.9706], ["O", 0.4938, 0.6076, 0.7261], ["O", 0.5229, 0.8038, 0.8538], ["Sc", 0.7178, 0.5501, 0.8865], ["O", 0.0823, 0.3523, 0.8075], ["O", 0.3377, 0.872, 0.4816], ["O", 0.3351, 0.0599, 0.6587], ["O", 0.6801, 0.3818, 0.8543], ["O", 0.4508, 0.0748, 0.7431], ["O", 0.4865, 0.7158, 0.6473], ["O", 0.3658, 0.3789, 0.9895], ["Sc", 0.0963, 0.1306, 0.9147], ["O", 0.8432, 0.2511, 0.8087], ["Sc", 0.0759, 0.5929, 0.7301], ["O", 0.0008, 0.1881, 0.7485], ["O", 0.004, 0.7803, 0.7458], ["O", 0.9565, 0.7912, 0.6643], ["Sc", 0.3759, 0.652, 0.5974], ["O", 0.6362, 0.8896, 0.6765], ["O", 0.7389, 0.66, 0.7996], ["O", 0.3639, 0.529, 0.6599], ["O", 0.2744, 0.06, 0.5526], ["O", 0.1134, 0.128, 0.9872], ["O", 0.7642, 0.6533, 0.6067], ["O", 0.7092, 0.2824, 0.5005], ["Sc", 0.9404, 0.3562, 0.7618], ["Si", 0.6848, 0.0682, 0.9185], ["Sc", 0.9379, 0.9196, 0.5678], ["O", 0.3926, 0.8428, 0.7075], ["O", 0.6056, 0.1494, 0.6631], ["Sc", 0.3745, 0.6281, 0.9033], ["O", 0.8641, 0.2423, 0.5609], ["O", 0.1875, 0.6756, 0.5], ["O", 0.6295, 0.6251, 0.9879], ["O", 0.0531, 0.9579, 0.9079], ["Sc", 0.0958, 0.6094, 0.548], ["O", 0.1318, 0.1246, 0.4828], ["O", 0.8786, 0.3663, 0.4564], ["O", 0.587, 0.8999, 0.7711], ["Sc", 0.5912, 0.6021, 0.535], ["O", 0.0675, 0.978, 0.608], ["O", 0.8628, 0.8814, 0.9872], ["O", 0.1167, 0.2425, 0.6497], ["O", 0.4591, 0.2729, 0.8671], ["Si", 0.9973, 0.8733, 0.7052], ["O", 0.7888, 0.9142, 0.6127], ["O", 0.0316, 0.7157, 0.9543], ["Sc", 0.5582, 0.5445, 0.6557], ["Sc", 0.9622, 0.271, 0.6124], ["Sc", 0.212, 0.4801, 0.805], ["Sc", 0.4459, 0.9019, 0.6438], ["Sc", 0.7157, 0.5447, 0.7496], ["O", 0.2623, 0.8681, 0.7826], ["O", 0.3299, 0.5406, 0.8485], ["Sc", 0.7037, 0.1719, 0.5509], ["O", 0.0959, 0.6241, 0.7987], ["O", 0.9028, 0.5381, 0.7605], ["O", 0.761, 0.3605, 0.7365], ["Si", 0.1989, 0.1648, 0.5275], ["O", 0.7205, 0.2005, 0.9026], ["O", 0.2698, 0.5606, 0.9495], ["O", 0.5068, 0.5196, 0.5903], ["Sc", 0.678, 0.2932, 0.7937], ["Sc", 0.3905, 0.1246, 0.9004], ["Sc", 0.6016, 0.8361, 0.9095], ["O", 0.7021, 0.6574, 0.6987], ["Sc", 0.1226, 0.8071, 0.6294], ["Sc", 0.8765, 0.0624, 0.7671], ["O", 0.5182, 0.9491, 0.5897]]}, "definitions": "The barrier for holes is the channel's valence edge less the insulator's, and that for electrons is the insulator's conduction edge less the channel's. By our own rule, the glass's valence edge passes over one filled level for every 20 anions, which in oxides usually puts it 0.2 to 0.7 eV under the highest, and with nitrogen can put it further. Its conduction edge passes over up to as many empty levels that are spread over fewer than ten atoms.", "run_times": ["r²SCAN and HSE06 on the channel's crystal in our DFT code (8 atoms): 227 s on 16 vCPUs (AMD EPYC).", "melt, quench and vibrations of the glass with PET-MAD, 6 runs (107 atoms): 1,843 to 2,151 s each on 4 vCPUs (AMD EPYC).", "r²SCAN relaxation of the glass in our DFT code, 6 runs (107 atoms): 164 to 900 s each on 16 vCPUs (AMD EPYC, Intel Xeon).", "levels of the glass in our DFT code, once with HSE06 and twice with dielectric-dependent PBE0, 6 runs (107 atoms): 231 to 603 s each on 16 vCPUs (AMD EPYC, Intel Xeon).", "melt and quench of the insulator on the channel with PET-MAD, 10 runs (234 atoms): 525 to 1,523 s each on 16 vCPUs (AMD EPYC, Intel Xeon).", "r²SCAN relaxation of the stack in our DFT code, 10 runs (234 atoms): 217 to 832 s each on 16 vCPUs (AMD EPYC, Intel Xeon)."]}